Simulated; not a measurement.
{"formula": "BiSI", "space_group": "Pnma", "property": "relaxed structure and ground state", "method": {"name": "PBE+D3", "program": "dft", "in_general": "The crystal is relaxed with density functional theory in a plane-wave PAW code, using PBE+D3, with spin. That is PBE, a GGA functional, with the D3(BJ) correction for dispersion forces. DFT starts from a learned potential's guess (PET-MAD or PET-OMat) where that lies near the starting structure, and from the starting structure too where the guess goes far. A few collinear magnetic orders are tried wherever a moment survives, and the relaxation keeps the starting symmetry unless such an order lowers it. All this is at 0 K, for perfectly ordered crystals, without zero-point energy, spin–orbit coupling or a Hubbard U.", "caveats": ["Spin–orbit coupling, which is left out, may narrow or close this gap. In our tests on 266 insulators with bismuth, pooled over methods from PBE and r²SCAN to hybrids and G₀W₀, it took 0.45 eV off the gap in the median, and up to 1.7."]}, "values": {"volume_Å3_per_atom": 29.86, "density_g_per_cm3": 6.82, "formation_energy_eV_per_atom": -0.459, "band_gap_eV": 1.69, "least_direct_gap_eV": 1.72, "magnetic_order": "none"}, "structure": {"cell": {"a": 8.457, "b": 4.158, "c": 10.19}, "sites": [["Bi", "4c", 0.1374, 0.25, 0.123], ["S", "4c", 0.3391, 0.25, 0.4477], ["I", "4c", 0.5081, 0.25, 0.8317]], "relaxed_in": "PBE+D3", "starting_structure": "a measured one from the Crystallography Open Database", "before_relaxation": {"space_group": "Pnma", "cell": {"a": 8.46, "b": 4.14, "c": 10.15}, "sites": [["Bi", "4c", 0.13, 0.25, 0.127], ["S", "4c", 0.325, 0.25, 0.46], ["I", "4c", 0.48, 0.25, 0.82]]}}, "measured": ["Measured at an unlisted temperature: a = 8.460 Å, b = 4.140 Å and c = 10.150 Å (Dönges, Zeitschrift für anorganische und allgemeine Chemie 263, 112, 1950; COD 1535800). The relaxed volume is 0.8% larger. In the measured cell, the relaxed fractional coordinates put every atom within 0.27 Å of its measured place."], "notes_on_the_results": {"notes": ["Relaxed BiSI: space group Pnma, 12 atoms in the primitive cell, 29.86 Å³ per atom, 6.82 g/cm³", "Neighbours: Bi has 3 S (1 at 2.62 and 2 at 2.75 Å) and 4 I (2 at 3.22 and 2 at 3.68 Å) [1 more S at 3.72 Å]. S has 3 Bi (1 at 2.62 and 2 at 2.75 Å). I has 4 Bi (2 at 3.22 and 2 at 3.68 Å, the nearest two 80° apart).", "The strongest bonds, judged by their lengths, form chains, and the shortest contact between those is S–I at 3.59 Å.", "DFT ends in this structure both from the starting structure and from a learned potential's guess.", "Formation energy: −0.459 eV per atom, from rhombohedral Bi (space group R-3m), orthorhombic S₈ (space group Fddd) and solid I₂ (space group Cmce).", "Magnetism: no moments survive from a start with parallel spins.", "Band gap (PBE+D3): 1.69 eV, indirect, from a point near k = (0.01, 0, 0.44) to a point near k = (0.25, 0, 0.43). At their nearest, the two edges' k-points lie 0.18 Å⁻¹ apart. The least direct gap is 1.72 eV, at a point near k = (0.25, 0, 0.43). Spin–orbit coupling, which is left out, may narrow or close this gap. In our tests on 266 insulators with bismuth, pooled over methods from PBE and r²SCAN to hybrids and G₀W₀, it took 0.45 eV off the gap in the median, and up to 1.7. Here k is in the reciprocal axes of the conventional cell."]}, "run_times": {"this_calculation": ["PBE+D3 single point, 2 runs (12 atoms, 36 k-points, spin-polarised): 17 to 18 s each on 4 vCPUs (Intel Xeon).", "PBE+D3 relaxation, 3 runs (12 atoms): from 11 s (16 k-points, 6 steps) to 24 s (36 k-points, 8 steps) on 4 vCPUs, summing to 47 s.", "PBE+D3 relaxation (12 atoms, 120 k-points, 5 steps): 15 s on 16 vCPUs (AMD EPYC).", "PBE+D3 single point with band energies, 5 runs (12 atoms, 36 k-points): from 10 s (bands at 17 k-points) to 25 s (bands at 38 k-points) on 4 vCPUs (Intel Xeon), summing to 80 s.", "s-dftd3, D3 dispersion energies at several volumes (12 atoms): 1 s on 4 vCPUs (Intel Xeon).", "Together these used 15 vCPU-minutes."]}}